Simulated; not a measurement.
{"formula": "FeN2F2", "space_group": "C2/m", "property": "band gap and magnetic moments under pressure", "method": {"name": "r²SCAN+rVV10, from cells of slightly less and more volume with the shape and atoms relaxed, at 0 K", "program": "dft", "known_error": "In our tests of r²SCAN on nine mostly stiff crystals without moments, the gap's dE/d ln V was on average 1.0 eV from the measured one and its dE/dP 7 meV per GPa, though a soft crystal's error per GPa can be many times that, and those tests say nothing of a magnet's slopes."}, "notes": ["Its molecules, chains or layers are only weakly bound to one another, so the modulus, and any slope per GPa, is rough.", "The remaining notes are on the crystal's structure and ground state.", "Without a U, the gap in r²SCAN+rVV10 of a compound with moments on an open d shell can be several times too narrow.", "r²SCAN+rVV10 can choose the wrong magnetic order, or give one to a crystal that really has none."], "caution": "Some of these results are doubtful; see the notes after them.", "values": {"gap_slope_with_pressure_meV_per_GPa": -5.2, "gap_slope_with_log_volume_eV": 0.08, "least_direct_gap_slope_with_log_volume_eV": 0.04, "log_moment_slope_with_log_volume": 0.0, "hydrostatic_bulk_modulus_GPa": 16.3}, "structure": {"cell": {"a": 5.752, "b": 3.249, "c": 7.926, "beta": 107.34}, "sites": [["Fe", "2a", 0, 0, 0], ["N", "4i", 0.4974, 0, 0.4314], ["F", "4i", 0.2894, 0, 0.8847]], "relaxed_in": "r²SCAN+rVV10", "starting_structure": "a calculated one from the Alexandria database"}, "ground_state": {"method": "r²SCAN+rVV10", "program": "dft", "energy_above_hull_meV_per_atom": 87, "band_gap_eV": 1.29, "magnetic_order": "antiferromagnetic"}, "notes_on_the_results": {"notes": ["With 2% less and more volume (steps of 0.02 in ln V), and the shape and atoms relaxed, in the same magnetic order, the pressure changes by +0.36 and −0.29 GPa, which is a bulk modulus of 16.3 GPa. Each 1% of volume changes a by 0.04%, b by 0.07% and c by 0.69%, and the angles too.", "The r²SCAN+rVV10 gap changes by −2 meV when squeezed and by +2 meV when stretched, so dE/d ln V is 0.08 eV and dE/dP is −5.2 meV per GPa.", "The least direct gap changes by −1 meV when squeezed and by +1 meV when stretched, so its dE/d ln V is 0.04 eV and its dE/dP is −2.3 meV per GPa.", "The integral of the spin density's size, which is 0.78 μB per atom, changes by −0.01% when squeezed and by +0.01% when stretched, so d ln m/d ln V is 0.00.", "A slope of under 1 eV in the volume is within the method's error, so even its sign is unsure.", "The remaining notes are on the crystal's structure and ground state.", "In its magnetic order, a distortion strains the crystal by up to 2.6% and shifts atoms by up to 0.07 Å, which is averaged out in the structure that is given."]}, "run_times": {"this_property": ["r²SCAN+rVV10 relaxation in a fixed cell, 11 runs (10 atoms, 280 k-points, spin-polarised): from 15 s (1 step) to 44 s (4 steps) on 16 vCPUs (AMD EPYC), summing to 5.9 min.", "r²SCAN+rVV10 single point with band energies, 3 runs (10 atoms, 280 k-points, spin-polarised): from 16 s (bands at 125 k-points) to 19 s (bands at 108 k-points) on 16 vCPUs, summing to 52 s.", "Together these used 1.8 vCPU-hours."]}}